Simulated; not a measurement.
{"formula": "Cs2BaThSe4", "space_group": "P2/m", "property": "relaxed structure and formation energy", "method": {"name": "r²SCAN+rVV10", "program": "our DFT code"}, "notes": ["A learned potential took the relaxation's first steps, and DFT finished it. No distortion of lower symmetry was looked for, except any that an order of spins or orbitals brings, so the crystal may be unstable against one.", "The values with spin–orbit coupling rest on a further run, with no atom moved. All the others leave it out. In our tests on ThN and ThTe, the coupling raised the formation energy by 0.01 eV per atom in our DFT code, but by 0.06 and 0.03 in VASP.", "The hull is built from a list of measured and predicted phases of these elements, in the same method. Most of those were relaxed by a learned potential and then loosely by DFT, which in a few left the potential's cell as it was.", "In our tests the cohesive energies of Th to Cm missed by up to 1 eV per atom.", "A label such as Cs1 counts that element's sites, in the structure's order.", "The formation energy is relative to bcc Cs, bcc Ba, fcc Th and trigonal Se.", "Our list of phases has no other structure of this formula, so none was compared.", "Thorium has no stable isotope, so this crystal is radioactive.", "The gap in r²SCAN+rVV10 is typically 20 to 30% too narrow, by our tests."], "values": {"formation_energy_eV_per_atom": -1.965, "energy_above_hull_meV_per_atom": 0, "cohesive_energy_eV_per_atom": 4.58, "band_gap_eV": 2.18, "gap_is_direct": true, "least_direct_gap_eV": 2.18, "density_g_per_cm3": 5.28, "volume_Å3_per_atom": 37.37, "magnetic_order": "none", "formation_energy_with_spin_orbit_eV_per_atom": -1.966, "band_gap_with_spin_orbit_eV": 2.11, "least_direct_gap_with_spin_orbit_eV": 2.11, "dimensions_of_bonding": 3, "is_polar": false, "nearest_neighbours_Å": {"Th–Se": 2.89, "Ba–Se": 3.22, "Cs–Se": 3.54}, "neighbours": {"Cs1": "6 Se (4 at 3.75 and 2 at 3.84 Å) [CsSe₆ octahedron, angles 74 to 106°]", "Cs2": "6 Se (2 at 3.54 and 4 at 3.55 Å)", "Ba": "6 Se (4 at 3.22 and 2 at 3.26 Å) [BaSe₆ octahedron, angles 79 to 101°]", "Th": "6 Se (2 at 2.89 and 4 at 2.99 Å) [ThSe₆ octahedron, angles 82 to 98°]", "Se1": "1 Th at 2.89 Å, 2 Ba at 3.22 Å and 3 Cs (2 at 3.55 and 1 at 3.84 Å)", "Se2": "2 Th at 2.99 Å, 1 Ba at 3.26 Å and 3 Cs (1 at 3.54 and 2 at 3.75 Å)"}, "lowest_mixture_of_other_formulas": [{"formula": "Cs2ThSe3", "space_group": "C2/m", "share_of_atoms": 0.75, "formation_energy_eV_per_atom": -1.822, "structure_is_from": "Alexandria"}, {"formula": "BaSe", "space_group": "Fm-3m", "share_of_atoms": 0.25, "formation_energy_eV_per_atom": -2.395, "structure_is_from": "the Materials Project"}], "energy_above_that_mixture_meV_per_atom": -1}, "structure": {"cell": {"a": 7.989, "b": 4.507, "c": 8.693, "beta": 107.25}, "sites": [["Cs", "1a", 0, 0, 0], ["Cs", "1e", 0.5, 0.5, 0], ["Ba", "1f", 0, 0.5, 0.5], ["Th", "1g", 0.5, 0, 0.5], ["Se", "2m", 0.2664, 0, 0.6974], ["Se", "2n", 0.2937, 0.5, 0.3081]], "relaxed_in": "r²SCAN+rVV10", "before_relaxation": {"source": "a calculated one from the Alexandria database", "space_group": "P2/m", "cell": {"a": 8.094, "b": 4.569, "c": 8.79, "beta": 107.42}, "sites": [["Cs", "1a", 0, 0, 0], ["Cs", "1e", 0.5, 0.5, 0], ["Ba", "1f", 0, 0.5, 0.5], ["Th", "1g", 0.5, 0, 0.5], ["Se", "2m", 0.268, 0, 0.6954], ["Se", "2n", 0.2962, 0.5, 0.3105]]}}, "notes_on_the_results": {"notes": ["Through its 6 Se, Ba shares edges with 2 Ba and 4 Th. Through its 6 Se, Th shares edges with 4 Ba and 2 Th. That count leaves out Cs.", "The relaxed crystal is itself among the listed phases, one from Alexandria.", "No moments survive from a start with parallel spins.", "The band gap is direct, at Γ. The valence bands are as high at the zone-boundary point k = (0.5, 0, −0.5), to within 0.01 eV. Here k is in the reciprocal axes of the conventional cell."], "on_the_method": {"known_error": "On compounds with a large volume per atom in our tests, it missed measured formation enthalpies by 0.06 eV per atom and volumes by 1.7% on average. Its competing phases and elements may have used any of our builds. Put on one zero, their energies agreed within 0.13 meV per atom in nine of ten, but about one magnetic run in fifty ended in another state."}}, "run_times": {"relaxation_and_ground_state": ["The learned potential PET-MAD, first guess at the structure, which DFT may not use (8 atoms): 15 s on 4 vCPUs (AMD EPYC).", "Our DFT code, r²SCAN+rVV10 single point, 2 runs (8 atoms): 7 s (24 k-points) and 13 s (32 k-points, spin-polarised) on 4 vCPUs (AMD EPYC).", "Our DFT code, r²SCAN+rVV10 relaxation (8 atoms, 32 k-points, 6 steps): 21 s on 4 vCPUs (Intel Xeon).", "Our DFT code, r²SCAN+rVV10 relaxation (8 atoms, 140 k-points, 4 steps): 16 s on 16 vCPUs (AMD EPYC).", "Our DFT code, r²SCAN+rVV10 single point with band energies (8 atoms, 32 k-points, bands at 88 k-points): 7 s on 16 vCPUs (AMD EPYC).", "Our DFT code, r²SCAN+rVV10 single point with band energies (8 atoms, 32 k-points, bands at 10 k-points): 9 s on 4 vCPUs (AMD EPYC).", "Our DFT code, r²SCAN+rVV10+SOC single point with band energies (8 atoms, 24 k-points, bands at 11 k-points): 10 s on 16 vCPUs (AMD EPYC).", "Together these used 13 vCPU-minutes."]}}